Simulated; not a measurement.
{"formula": "FrH2PO2", "space_group": "Pnma", "property": "electric field gradients and quadrupole couplings", "method": {"name": "r²SCAN", "program": "dft", "known_error": "In our tests on 74 crystals, 83 quadrupole couplings of various elements lay typically 10% from the measured ones, and within 25% four times in five, though small ones can be far off."}, "notes": ["The gradients are for atoms at rest. Vzz is the tensor's principal value of largest size. A coupling is the size of eQVzz/h, for the isotope's tabulated quadrupole moment Q (Stone, IAEA, INDC(NDS)-0833, 2021). A site's number counts its element's sites in the structure's order.", "We haven't compared a gradient at Fr with measurement, so the known error doesn't cover it.", "Our tests had no ²H. Where water or a CH₃, NH₃ or NH₄ group turns, a measured coupling is an average, and can be far smaller.", "The values leave out spin–orbit coupling.", "The remaining notes are on the crystal's structure and ground state.", "Nearly all the compounds of Fr from which the hull is built are copies of like elements' compounds, so a missing competing phase is likelier than usual.", "The gap in r²SCAN is typically 20 to 30% too narrow, by our tests."], "structure": {"cell": {"a": 8.588, "b": 6.826, "c": 8.019}, "sites": [["Fr", "4c", 0.1322, 0.25, 0.1387], ["H", "4c", 0.2413, 0.25, 0.5514], ["H", "4c", 0.4851, 0.25, 0.9423], ["P", "4c", 0.1152, 0.25, 0.6677], ["O", "8d", 0.1179, 0.06, 0.7625]], "relaxed_in": "r²SCAN", "starting_structure": "a guess, made by putting other elements into another crystal's structure, with its cell estimated from like compounds, by learned potentials and a fit to DFT's volumes"}, "values": {"sites": {"Fr": {"Vzz_1e21_V_per_m2": 7.63, "asymmetry": 0.73}, "H1": {"Vzz_1e21_V_per_m2": 1.55, "asymmetry": 0.03, "isotope": "2H", "quadrupole_coupling_size_MHz": 0.107, "highest_NQR_line_MHz": 0.081}, "H2": {"Vzz_1e21_V_per_m2": 1.6, "asymmetry": 0.04, "isotope": "2H", "quadrupole_coupling_size_MHz": 0.11, "highest_NQR_line_MHz": 0.084}, "P": {"Vzz_1e21_V_per_m2": -2.31, "asymmetry": 0.34}, "O": {"Vzz_1e21_V_per_m2": 7.13, "asymmetry": 0.19, "Vzz_axis": "towards a neighbouring P", "isotope": "17O", "quadrupole_coupling_size_MHz": 4.42, "highest_NQR_line_MHz": 1.32}}}, "ground_state": {"method": "r²SCAN", "program": "dft", "energy_above_hull_meV_per_atom": 19, "magnetic_order": "none"}, "notes_on_the_results": {"notes": ["By Löwdin's projections, O's p orbital along the axis of Vzz holds 1.58 electrons, and the two across it 1.79 each on average. These counts move charge from anions to cations, so they compare only between sites with like neighbours, and to about 0.03 electron. In our tests such counts followed large changes of a gradient, but not always those of about 10%."]}, "run_times": {"this_property": ["r²SCAN single point with electric field gradients (24 atoms, 96 k-points): 13 s on 16 vCPUs (Intel Xeon).", "r²SCAN single point (24 atoms, 96 k-points): 14 s on 16 vCPUs (Intel Xeon).", "Together these used 7.2 vCPU-minutes."]}}